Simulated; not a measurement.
{"formula": "Rb2RuO2F4", "space_group": "C2/m", "property": "Mössbauer parameters", "of": {"nucleus": "99Ru"}, "method": {"name": "r²SCAN", "program": "our DFT code", "known_error": "In our tests its isomer shifts missed 11 measured ones by 0.06 mm/s on average, of a range of 1.9."}, "notes": ["The parameters are for atoms at rest. Velocities are for the γ ray of 89.4 keV. The coupling is eQVzz, for the excited level's tabulated quadrupole moment Q of +231 mb (Stone, IAEA, INDC(NDS)-0833, 2021).", "The isomer shift is against Ru metal, from the density at the nucleus by a straight line that is fitted to the measured shifts of 11 sites. Four of those are complex ions, which we calculated in salts of our own choice. We haven't compared this nucleus's calculated couplings with measured ones.", "The remaining notes are on the crystal's structure and ground state.", "The gap in r²SCAN is typically 20 to 30% too narrow, by our tests."], "values": {"sites": {"Ru": {"isomer_shift_mm_per_s": 0.13, "quadrupole_coupling_mm_per_s": -1.04, "Vzz_1e21_V_per_m2": -13.4, "asymmetry": 0.07, "Vzz_axis": "towards a neighbouring O"}}}, "structure": {"cell": {"a": 10.044, "b": 6.096, "c": 4.77, "beta": 90.79}, "sites": [["Rb", "4i", 0.3395, 0, 0.7041], ["Ru", "2a", 0, 0, 0], ["O", "4i", 0.131, 0, 0.2338], ["F", "8j", 0.0886, 0.2366, 0.7887]], "relaxed_in": "r²SCAN", "starting_structure": "a calculated one from the Alexandria database"}, "ground_state": {"method": "r²SCAN", "program": "our DFT code", "energy_above_hull_meV_per_atom": 0, "magnetic_order": "none"}, "repeats": [{"of": "a Mössbauer calculation", "report": ["Mössbauer parameters of ⁹⁹Ru, by VASP in r²SCAN, for the crystal at rest and without moments. Every atom is held where it was in our DFT code's calculation of the quadrupole splitting.", "Ru: quadrupole coupling eQVzz −1.64 mm/s, from Vzz = −21.2 towards a neighbouring O and η = 0.02.", "Vzz is in 10²¹ V/m², and the coupling is for Q = +231 mb, which is the excited level's.", "By ABINIT in r²SCAN, with every atom held where it was in our DFT code's calculation, the isomer shift of ⁹⁹Ru is +0.13 mm/s at Ru. ABINIT freezes the core electrons, so it has a straight-line calibration of its own, which misses 11 measured sites by 0.06 mm/s on average.", "ABINIT's shift is for our DFT code's structure, and comes from a line of its own, fitted to nearly the same measured crystals. The number of sites follows from the structure, which the repeat holds, so it isn't checked."]}], "notes_on_the_results": {"notes": ["By Löwdin's projections, Ru's d orbitals hold 5.85 electrons, and dxy + dx²−y² − (dxz + dyz)/2 − dz² is +0.71, with z along the axis of Vzz. These counts move charge from anions to cations, so they compare only between sites with like neighbours, and to about 0.03 electron. A positive imbalance makes Vzz more positive, but uneven p orbitals, which aren't counted, often outweigh it."]}, "run_times": {"this_property": ["Our DFT code, r²SCAN single point with electric field gradients (9 atoms, 256 k-points): 7 s on 4 vCPUs (Intel Xeon).", "Our DFT code, r²SCAN single point (9 atoms, 256 k-points): 12 s on 4 vCPUs (Intel Xeon).", "Together these used 76 vCPU-seconds."]}}